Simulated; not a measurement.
{"formula": "ZrRhSn", "space_group": "P-62m", "property": "Bader charges", "method": {"name": "r²SCAN, with Bader's analysis of the density", "program": "our DFT code", "known_error": "In our tests on over 100 crystals, our DFT code's and VASP's mean charges of an element differed by 0.01 e in the median, and by about 0.3 e at most, in perchlorates, where our DFT code's match a calculation with all the electrons."}, "notes": ["Sites are numbered by element in the order of the structure's list, and are given only where an element's atoms differ by 0.05 e or more.", "A Bader charge is not an oxidation state: in a salt it's usually smaller, and in an alloy it also counts how the atoms share the space.", "Our own script averages the atoms' charges, and gives any maximum of the density on a bond between two like atoms of a non-metal or metalloid to those atoms.", "Electrons between the atoms, as in an electride, count as an atom's unless the density has a maximum there.", "The values leave out spin–orbit coupling.", "The remaining notes are on the crystal's structure and ground state.", "A real form can lie above another if it is made at high pressure or temperature. DFT can also misrank two forms, as r²SCAN puts rutile above anatase, and hcp Co above bcc."], "structure": {"cell": {"a": 7.336, "c": 3.672}, "sites": [["Zr", "3f", 0.3976, 0, 0], ["Rh", "1a", 0, 0, 0], ["Rh", "2d", "1/3", "2/3", 0.5], ["Sn", "3g", 0.733, 0, 0.5]], "relaxed_in": "r²SCAN", "starting_structure": "a calculated one from the Materials Project"}, "values": {"mean_charges_e": {"Zr": 1.63, "Rh": -1.5, "Sn": -0.12}, "charges_of_unlike_sites_e": {"Rh1": -1.3, "Rh2": -1.61}, "mean_basin_volumes_Å3": {"Zr": 14.5, "Rh": 21.8, "Sn": 20.7}}, "ground_state": {"method": "r²SCAN", "program": "our DFT code", "energy_above_hull_meV_per_atom": 13, "magnetic_order": "none"}, "notes_on_the_results": {"notes": ["The remaining notes are on the crystal's structure and ground state.", "The crystal lies 13 meV per atom above another structure of this formula, one from the Materials Project in space group P-62c."]}, "run_times": {"this_property": ["Our DFT code, r²SCAN single point with Bader charges (9 atoms, 686 k-points): 27 s on 4 vCPUs (AMD EPYC)."]}}